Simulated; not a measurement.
{"series": "Hf0.5Zr0.5O2 with 2 Ga on cation sites and 1 anion vacancy, in a cell of 32 formula units, as a (001) film", "what_changes": "the strain", "about": "These values are gathered from the members' own records, and the series may have further members that aren't given here. A pair of members is compared in the methods that have both. The methods disagree on it if two put it in opposite orders, each by more than any stated margin, and it's otherwise too close to tell if one is within that margin. Signs are counted likewise. A percentage is null where the mean size is within the margin. Agreement between methods doesn't show that they're right.", "quantities": [{"quantity": "the monoclinic (P2₁/c) phase's energy over that of the polar phase in the film's named orientation, in meV per formula unit", "methods_and_checks": ["DFT, from structures that the learned potential PET-MAD proposed. Each semilocal functional has its own relaxations, and any other method is a single point on those of r²SCAN+rVV10. A film is a bulk cell, strained from its own composition's stress-free polar phase. This phase takes its lowest orientation on that plane in r²SCAN+rVV10, while the polar one that it's set against isn't turned. The other methods mostly keep that orientation, which needn't be their lowest. The nearest checks against measurements follow, for r²SCAN+rVV10. The tetragonal phase's energy over the monoclinic's at 0 K, against the heats of that change in hot HfO2 and ZrO2: 28% too high on 2 values (mark 30%); the change is 98% off. This missed our marks. Whether the dopants with which one lab found a high remanent polarisation (Y, La, Sr, Ba, Nd, Sm and Er) favour polar over monoclinic HfO2, at 6.25%, more than those with a low one (Al, Ga, In, Mg, Co and Ni): 42 of 42 pairs go the right way. This met our marks. The order within either group wasn't tested. Which way HfO2's phases move with more Y, Sr, Ba, Mg or Ce, against experiment: 5 of 6 go the right way. This met our marks. The wrong one is Mg's."], "members": [{"member": "-3%", "r²SCAN+rVV10": -31.1, "r²SCAN": -46.2, "PBEsol": -45.1, "LDA": -31.4, "HSE06": -53.7}, {"member": "-2%", "r²SCAN+rVV10": -26.8, "r²SCAN": -41.3, "PBEsol": -41.7, "LDA": -28.6, "HSE06": -49.2}, {"member": "-1%", "r²SCAN+rVV10": -25.1, "r²SCAN": -38.8, "PBEsol": -40.8, "LDA": -28.6, "HSE06": -47.3}, {"member": "0%", "r²SCAN+rVV10": -25.2, "r²SCAN": -38.1, "PBEsol": -41.8, "LDA": -30.7, "HSE06": -47.3}, {"member": "1%", "r²SCAN+rVV10": -32.7, "r²SCAN": -50.6, "PBEsol": -49.1, "LDA": -35.6, "HSE06": -59.6}, {"member": "2%", "r²SCAN+rVV10": -64.0, "r²SCAN": -79.7, "PBEsol": -79.7, "LDA": -68.6, "HSE06": -88.7}, {"member": "3%", "note": "No value, as the polar phase distorted past our own limits for counting it as that phase, or changed its variant."}], "agreement": {"margin": 2.0, "all methods": {"on_each_member's_sign": {"agree": 6, "disagree": 0}, "on_each_pair's_order": {"agree": 10, "disagree": 1, "too_close_to_tell": 4}}, "r²SCAN against r²SCAN+rVV10": {"on_each_member's_sign": {"agree": 6, "disagree": 0}, "on_each_pair's_order": {"agree": 11, "disagree": 0, "too_close_to_tell": 4}, "mean_difference": -15.0, "mean_absolute_difference_as_percent_of_the_mean_size": 43.8, "mean_absolute_difference_in_changes_between_members_as_percent_of_their_mean_size": 14.3}, "PBEsol against r²SCAN+rVV10": {"on_each_member's_sign": {"agree": 6, "disagree": 0}, "on_each_pair's_order": {"agree": 11, "disagree": 0, "too_close_to_tell": 4}, "mean_difference": -15.5, "mean_absolute_difference_as_percent_of_the_mean_size": 45.5, "mean_absolute_difference_in_changes_between_members_as_percent_of_their_mean_size": 7.9}, "LDA against r²SCAN+rVV10": {"on_each_member's_sign": {"agree": 6, "disagree": 0}, "on_each_pair's_order": {"agree": 10, "disagree": 0, "too_close_to_tell": 5}, "mean_difference": -3.1, "mean_absolute_difference_as_percent_of_the_mean_size": 9.1, "mean_absolute_difference_in_changes_between_members_as_percent_of_their_mean_size": 15.8}, "HSE06 against r²SCAN+rVV10": {"on_each_member's_sign": {"agree": 6, "disagree": 0}, "on_each_pair's_order": {"agree": 11, "disagree": 0, "too_close_to_tell": 4}, "mean_difference": -23.5, "mean_absolute_difference_as_percent_of_the_mean_size": 68.8, "mean_absolute_difference_in_changes_between_members_as_percent_of_their_mean_size": 14.3}}}, {"quantity": "the tetragonal (P4₂/nmc) phase's energy over that of the polar phase in the film's named orientation, in meV per formula unit", "methods_and_checks": ["DFT, from structures that the learned potential PET-MAD proposed. Each semilocal functional has its own relaxations, and any other method is a single point on those of r²SCAN+rVV10. A film is a bulk cell, strained from its own composition's stress-free polar phase. This phase takes its lowest orientation on that plane in r²SCAN+rVV10, while the polar one that it's set against isn't turned. The other methods mostly keep that orientation, which needn't be their lowest. The nearest checks against measurements follow, for r²SCAN+rVV10. The tetragonal phase's energy over the monoclinic's at 0 K, against the heats of that change in hot HfO2 and ZrO2: 28% too high on 2 values (mark 30%); the change is 98% off. This missed our marks. Whether the dopants with which one lab found a high remanent polarisation (Y, La, Sr, Ba, Nd, Sm and Er) favour polar over monoclinic HfO2, at 6.25%, more than those with a low one (Al, Ga, In, Mg, Co and Ni): 42 of 42 pairs go the right way. This met our marks. The order within either group wasn't tested. Which way HfO2's phases move with more Y, Sr, Ba, Mg or Ce, against experiment: 5 of 6 go the right way. This met our marks. The wrong one is Mg's."], "members": [{"member": "-3%", "note": "Its own record lists a doubt. Of the Hf and Zr that could have eight bonds in the tetragonal cell, fewer keep them in r²SCAN (53%) than in r²SCAN+rVV10 (99%). So that cell has distorted there, and part of the difference between the functionals is one of structure.", "r²SCAN+rVV10": -20.8, "PBEsol": -19.9, "LDA": -33.9, "HSE06": -23.7}, {"member": "-2%", "note": "Its own record lists a doubt. The cell that is listed as tetragonal is so only on average. It has distorted with the cell's own period, and only 53% of the Hf and Zr that could have eight bonds keep them. An undistorted tetragonal phase would lie higher.", "r²SCAN+rVV10": 4.8, "r²SCAN": 6.8, "PBEsol": 4.2, "LDA": -8.0, "HSE06": 1.0}, {"member": "-1%", "note": "Its own record lists a doubt. Of the Hf and Zr that could have eight bonds in the tetragonal cell, fewer keep them in r²SCAN (57%) than in r²SCAN+rVV10 (95%). So that cell has distorted there, and part of the difference between the functionals is one of structure.", "r²SCAN+rVV10": 13.2, "PBEsol": 12.6, "LDA": 0.5, "HSE06": 14.4}, {"member": "0%", "note": "Its own record lists a doubt. The cell that is listed as tetragonal is so only on average. It has distorted with the cell's own period, and only 65% of the Hf and Zr that could have eight bonds keep them. An undistorted tetragonal phase would lie higher.", "r²SCAN+rVV10": 16.3, "r²SCAN": 17.1, "PBEsol": 16.2, "LDA": 9.9, "HSE06": 17.4}, {"member": "1%", "note": "No value, as the tetragonal phase distorted past our own limits for counting it as that phase."}, {"member": "2%", "note": "No value, as the tetragonal phase distorted past our own limits for counting it as that phase."}, {"member": "3%", "note": "No value, as the polar phase distorted past our own limits for counting it as that phase, or changed its variant."}]}, {"quantity": "the best-oriented polar phase's energy over that of the polar phase in the film's named orientation, in meV per formula unit", "methods_and_checks": ["DFT, from structures that the learned potential PET-MAD proposed. Each semilocal functional has its own relaxations, and any other method is a single point on those of r²SCAN+rVV10. A film is a bulk cell, strained from its own composition's stress-free polar phase. This phase takes its lowest orientation on that plane in r²SCAN+rVV10, while the polar one that it's set against isn't turned. The other methods mostly keep that orientation, which needn't be their lowest. The nearest checks against measurements follow, for r²SCAN+rVV10. The tetragonal phase's energy over the monoclinic's at 0 K, against the heats of that change in hot HfO2 and ZrO2: 28% too high on 2 values (mark 30%); the change is 98% off. This missed our marks. Whether the dopants with which one lab found a high remanent polarisation (Y, La, Sr, Ba, Nd, Sm and Er) favour polar over monoclinic HfO2, at 6.25%, more than those with a low one (Al, Ga, In, Mg, Co and Ni): 42 of 42 pairs go the right way. This met our marks. The order within either group wasn't tested. Which way HfO2's phases move with more Y, Sr, Ba, Mg or Ce, against experiment: 5 of 6 go the right way. This met our marks. The wrong one is Mg's."], "members": [{"member": "-3%", "r²SCAN+rVV10": -59.0, "r²SCAN": -55.9, "PBEsol": -56.4, "LDA": -59.7, "HSE06": -62.7}, {"member": "-2%", "r²SCAN+rVV10": -20.9, "PBEsol": -20.3, "LDA": -22.7, "HSE06": -25.4}, {"member": "-1%", "r²SCAN+rVV10": 0.0, "r²SCAN": 0.0, "PBEsol": 0.0, "LDA": 0.0, "HSE06": 0.0}, {"member": "0%", "r²SCAN+rVV10": 0.0, "r²SCAN": 0.0, "PBEsol": 0.0, "LDA": 0.0, "HSE06": 0.0}, {"member": "1%", "r²SCAN+rVV10": -4.9, "r²SCAN": -4.9, "PBEsol": -4.6, "LDA": -4.6, "HSE06": -3.9}, {"member": "2%", "r²SCAN+rVV10": -12.8, "r²SCAN": -12.8, "PBEsol": -11.8, "LDA": -11.7, "HSE06": -11.5}, {"member": "3%", "note": "No value, as the polar phase distorted past our own limits for counting it as that phase, or changed its variant."}]}, {"quantity": "the polar phase's gap, in eV", "methods_and_checks": ["DFT, from structures that the learned potential PET-MAD proposed. Each semilocal functional has its own relaxations, and any other method is a single point on those of r²SCAN+rVV10. A film is a bulk cell, strained from its own composition's stress-free polar phase. The gap counts a defect's level. The nearest checks against measurements follow. The HSE06 gap, against a film of Hf0.5Zr0.5O2: 6% too high on 1 value (mark 10%). This met our marks."], "members": [{"member": "-3%", "r²SCAN+rVV10": 4.17, "r²SCAN": 4.18, "PBEsol": 3.69, "LDA": 3.71, "HSE06": 5.3}, {"member": "-2%", "r²SCAN+rVV10": 4.14, "r²SCAN": 4.14, "PBEsol": 3.66, "LDA": 3.69, "HSE06": 5.27}, {"member": "-1%", "r²SCAN+rVV10": 4.08, "r²SCAN": 4.09, "PBEsol": 3.62, "LDA": 3.65, "HSE06": 5.21}, {"member": "0%", "r²SCAN+rVV10": 4.02, "r²SCAN": 4.04, "PBEsol": 3.57, "LDA": 3.59, "HSE06": 5.14}, {"member": "1%", "r²SCAN+rVV10": 3.95, "r²SCAN": 3.98, "PBEsol": 3.52, "LDA": 3.52, "HSE06": 5.08}, {"member": "2%", "r²SCAN+rVV10": 3.89, "r²SCAN": 3.94, "PBEsol": 3.48, "LDA": 3.46, "HSE06": 5.02}, {"member": "3%", "note": "No value, as the polar phase distorted past our own limits for counting it as that phase, or changed its variant."}], "agreement": {"margin": 0.03, "all methods": {"on_each_member's_sign": {"agree": 6, "disagree": 0}, "on_each_pair's_order": {"agree": 14, "disagree": 0, "too_close_to_tell": 1}}, "r²SCAN against r²SCAN+rVV10": {"on_each_member's_sign": {"agree": 6, "disagree": 0}, "on_each_pair's_order": {"agree": 14, "disagree": 0, "too_close_to_tell": 1}, "mean_difference": 0.02, "mean_absolute_difference_as_percent_of_the_mean_size": 0.5, "mean_absolute_difference_in_changes_between_members_as_percent_of_their_mean_size": 15.8}, "PBEsol against r²SCAN+rVV10": {"on_each_member's_sign": {"agree": 6, "disagree": 0}, "on_each_pair's_order": {"agree": 14, "disagree": 0, "too_close_to_tell": 1}, "mean_difference": -0.452, "mean_absolute_difference_as_percent_of_the_mean_size": 11.2, "mean_absolute_difference_in_changes_between_members_as_percent_of_their_mean_size": 25.1}, "LDA against r²SCAN+rVV10": {"on_each_member's_sign": {"agree": 6, "disagree": 0}, "on_each_pair's_order": {"agree": 14, "disagree": 0, "too_close_to_tell": 1}, "mean_difference": -0.438, "mean_absolute_difference_as_percent_of_the_mean_size": 10.8, "mean_absolute_difference_in_changes_between_members_as_percent_of_their_mean_size": 10.3}, "HSE06 against r²SCAN+rVV10": {"on_each_member's_sign": {"agree": 6, "disagree": 0}, "on_each_pair's_order": {"agree": 14, "disagree": 0, "too_close_to_tell": 1}, "mean_difference": 1.13, "mean_absolute_difference_as_percent_of_the_mean_size": 27.9, "mean_absolute_difference_in_changes_between_members_as_percent_of_their_mean_size": 2.5}}}, {"quantity": "the barrier to uniform reversal by the tetragonal structure, in meV per formula unit", "methods_and_checks": ["DFT, from structures that the learned potential PET-MAD proposed. Each semilocal functional has its own relaxations, and any other method is a single point on those of r²SCAN+rVV10. A film is a bulk cell, strained from its own composition's stress-free polar phase. A barrier is its top over the starting state, so it leaves out the larger climb from any lower structure on the way. Barriers have no measured values. The nearest checks against measurements follow, for r²SCAN+rVV10. The steepest slope of a uniform reversal's energy against its polarisation, on the route where it's least, against the coercive fields along c of (111) HfO2 films with Ce, Y or Zr: 7.7 times as large on 5 values (mark 50%). This missed our marks. Films switch by nuclei and moving walls."], "members": [{"member": "-3%", "r²SCAN+rVV10": 69.3, "r²SCAN": 67.9, "PBEsol": 62.9, "LDA": 62.0, "HSE06": 64.3}, {"member": "-2%", "r²SCAN+rVV10": 56.7, "r²SCAN": 54.4, "PBEsol": 52.0, "LDA": 52.9, "HSE06": 51.7}, {"member": "-1%", "r²SCAN+rVV10": 50.7, "r²SCAN": 51.5, "PBEsol": 47.0, "LDA": 48.5, "HSE06": 46.1}, {"member": "0%", "r²SCAN+rVV10": 45.4, "r²SCAN": 44.1, "PBEsol": 42.9, "LDA": 45.3, "HSE06": 41.0}, {"member": "1%", "note": "Its own record lists a doubt. In r²SCAN the band by the tetragonal structure settled on another way than in r²SCAN+rVV10, so its top (35.7 meV per formula unit) isn't counted as this route's barrier.", "r²SCAN+rVV10": 41.7, "PBEsol": 39.3, "LDA": 43.7, "HSE06": 36.4}, {"member": "2%", "note": "Its own record lists a doubt. In r²SCAN, the reversed state of the route by the tetragonal structure relaxed to a structure nearer to the monoclinic phase.", "r²SCAN+rVV10": 32.2, "PBEsol": 29.9, "LDA": 38.5, "HSE06": 25.5}, {"member": "3%", "note": "No value, as the polar phase distorted past our own limits for counting it as that phase, or changed its variant."}], "agreement": {"margin": 2.0, "all methods": {"on_each_member's_sign": {"agree": 6, "disagree": 0}, "on_each_pair's_order": {"agree": 14, "disagree": 0, "too_close_to_tell": 1}}, "PBEsol against r²SCAN+rVV10": {"on_each_member's_sign": {"agree": 6, "disagree": 0}, "on_each_pair's_order": {"agree": 15, "disagree": 0}, "mean_difference": -3.67, "mean_absolute_difference_as_percent_of_the_mean_size": 7.4, "mean_absolute_difference_in_changes_between_members_as_percent_of_their_mean_size": 12.1}, "LDA against r²SCAN+rVV10": {"on_each_member's_sign": {"agree": 6, "disagree": 0}, "on_each_pair's_order": {"agree": 14, "disagree": 0, "too_close_to_tell": 1}, "mean_difference": -0.85, "mean_absolute_difference_as_percent_of_the_mean_size": 7.3, "mean_absolute_difference_in_changes_between_members_as_percent_of_their_mean_size": 37.1}, "HSE06 against r²SCAN+rVV10": {"on_each_member's_sign": {"agree": 6, "disagree": 0}, "on_each_pair's_order": {"agree": 15, "disagree": 0}, "mean_difference": -5.17, "mean_absolute_difference_as_percent_of_the_mean_size": 10.5, "mean_absolute_difference_in_changes_between_members_as_percent_of_their_mean_size": 5.8}, "r²SCAN against r²SCAN+rVV10": {"on_each_member's_sign": {"agree": 4, "disagree": 0}, "on_each_pair's_order": {"agree": 6, "disagree": 0}, "mean_difference": -1.05, "mean_absolute_difference_as_percent_of_the_mean_size": 2.6, "mean_absolute_difference_in_changes_between_members_as_percent_of_their_mean_size": 12.1}}}, {"quantity": "the barrier to uniform reversal across the cation planes, in meV per formula unit", "methods_and_checks": ["DFT, from structures that the learned potential PET-MAD proposed. Each semilocal functional has its own relaxations, and any other method is a single point on those of r²SCAN+rVV10. A film is a bulk cell, strained from its own composition's stress-free polar phase. A barrier is its top over the starting state, so it leaves out the larger climb from any lower structure on the way. Barriers have no measured values. The nearest checks against measurements follow, for r²SCAN+rVV10. The steepest slope of a uniform reversal's energy against its polarisation, on the route where it's least, against the coercive fields along c of (111) HfO2 films with Ce, Y or Zr: 7.7 times as large on 5 values (mark 50%). This missed our marks. Films switch by nuclei and moving walls."], "members": [{"member": "-3%", "r²SCAN+rVV10": 100.9, "r²SCAN": 111.2, "PBEsol": 100.7, "LDA": 100.2, "HSE06": 121.8}, {"member": "-2%", "r²SCAN+rVV10": 121.6, "r²SCAN": 132.9, "PBEsol": 121.7, "LDA": 120.2, "HSE06": 146.0}, {"member": "-1%", "r²SCAN+rVV10": 134.9, "r²SCAN": 147.1, "PBEsol": 135.6, "LDA": 132.8, "HSE06": 162.3}, {"member": "0%", "r²SCAN+rVV10": 143.7, "r²SCAN": 158.2, "PBEsol": 144.0, "LDA": 139.1, "HSE06": 174.1}, {"member": "1%", "r²SCAN+rVV10": 152.0, "r²SCAN": 169.5, "PBEsol": 151.2, "LDA": 142.4, "HSE06": 185.7}, {"member": "2%", "r²SCAN+rVV10": 162.1, "r²SCAN": 183.3, "PBEsol": 159.8, "LDA": 146.3, "HSE06": 199.6}, {"member": "3%", "note": "No value, as the polar phase distorted past our own limits for counting it as that phase, or changed its variant."}], "agreement": {"margin": 2.0, "all methods": {"on_each_member's_sign": {"agree": 6, "disagree": 0}, "on_each_pair's_order": {"agree": 15, "disagree": 0}}, "r²SCAN against r²SCAN+rVV10": {"on_each_member's_sign": {"agree": 6, "disagree": 0}, "on_each_pair's_order": {"agree": 15, "disagree": 0}, "mean_difference": 14.5, "mean_absolute_difference_as_percent_of_the_mean_size": 10.7, "mean_absolute_difference_in_changes_between_members_as_percent_of_their_mean_size": 18.6}, "PBEsol against r²SCAN+rVV10": {"on_each_member's_sign": {"agree": 6, "disagree": 0}, "on_each_pair's_order": {"agree": 15, "disagree": 0}, "mean_difference": -0.367, "mean_absolute_difference_as_percent_of_the_mean_size": 0.5, "mean_absolute_difference_in_changes_between_members_as_percent_of_their_mean_size": 4.6}, "LDA against r²SCAN+rVV10": {"on_each_member's_sign": {"agree": 6, "disagree": 0}, "on_each_pair's_order": {"agree": 15, "disagree": 0}, "mean_difference": -5.7, "mean_absolute_difference_as_percent_of_the_mean_size": 4.2, "mean_absolute_difference_in_changes_between_members_as_percent_of_their_mean_size": 25.3}, "HSE06 against r²SCAN+rVV10": {"on_each_member's_sign": {"agree": 6, "disagree": 0}, "on_each_pair's_order": {"agree": 15, "disagree": 0}, "mean_difference": 29.1, "mean_absolute_difference_as_percent_of_the_mean_size": 21.4, "mean_absolute_difference_in_changes_between_members_as_percent_of_their_mean_size": 28.1}}}, {"quantity": "the barrier on the lowest free path found, in meV per formula unit", "methods_and_checks": ["DFT, from structures that the learned potential PET-MAD proposed. Each semilocal functional has its own relaxations, and any other method is a single point on those of r²SCAN+rVV10. A film is a bulk cell, strained from its own composition's stress-free polar phase. A barrier is its top over the starting state, so it leaves out the larger climb from any lower structure on the way. On a free path the rows of atoms needn't reverse in step, so its barrier depends on the cell's size. The main method is r²SCAN+rVV10. The other methods have only the saddle that is highest in the main one. Barriers have no measured values. The nearest checks against measurements follow, for r²SCAN+rVV10. The steepest slope of a uniform reversal's energy against its polarisation, on the route where it's least, against the coercive fields along c of (111) HfO2 films with Ce, Y or Zr: 7.7 times as large on 5 values (mark 50%). This missed our marks. Films switch by nuclei and moving walls."], "members": [{"member": "-3%", "note": "Its own record lists a doubt. In PET-MAD the free path passes through a structure 44 meV per formula unit below both polar states. The barrier that is given counts from the start, and the climb out of that structure is larger.", "r²SCAN+rVV10": 27.4, "r²SCAN": 28.9, "PBEsol": 26.3, "LDA": 28.0, "HSE06": 31.8}, {"member": "-2%", "note": "Its own record lists a doubt. In PET-MAD the free path passes through a structure 40 meV per formula unit below both polar states. The barrier that is given counts from the start, and the climb out of that structure is larger.", "r²SCAN+rVV10": 31.7, "r²SCAN": 33.2, "PBEsol": 30.1, "LDA": 31.8, "HSE06": 36.1}, {"member": "-1%", "r²SCAN+rVV10": 31.7, "r²SCAN": 29.8, "PBEsol": 30.2, "LDA": 31.1, "HSE06": 28.2}, {"member": "0%", "r²SCAN+rVV10": 28.9, "r²SCAN": 26.5, "PBEsol": 27.8, "LDA": 29.6, "HSE06": 25.2}, {"member": "1%", "note": "Its own record lists a doubt. In PET-MAD the free path passes through a structure 41 meV per formula unit below both polar states. The barrier that is given counts from the start, and the climb out of that structure is larger. The structure found as the free path's top lies no higher than an end of its path in PBEsol (15.4 meV per formula unit) and HSE06 (9.7 meV per formula unit), so it's no top there, and isn't given as a barrier.", "r²SCAN+rVV10": 21.9, "r²SCAN": 13.1, "LDA": 24.4}, {"member": "2%", "note": "No value, for a reason that its own record gives."}, {"member": "3%", "note": "No value, as the polar phase distorted past our own limits for counting it as that phase, or changed its variant."}], "agreement": {"margin": 2.0, "all methods": {"on_each_member's_sign": {"agree": 5, "disagree": 0}, "on_each_pair's_order": {"agree": 6, "disagree": 1, "too_close_to_tell": 3}}, "r²SCAN against r²SCAN+rVV10": {"on_each_member's_sign": {"agree": 5, "disagree": 0}, "on_each_pair's_order": {"agree": 7, "disagree": 0, "too_close_to_tell": 3}, "mean_difference": -2.02, "mean_absolute_difference_as_percent_of_the_mean_size": 11.4, "mean_absolute_difference_in_changes_between_members_as_percent_of_their_mean_size": 102.5}, "LDA against r²SCAN+rVV10": {"on_each_member's_sign": {"agree": 5, "disagree": 0}, "on_each_pair's_order": {"agree": 7, "disagree": 0, "too_close_to_tell": 3}, "mean_difference": 0.66, "mean_absolute_difference_as_percent_of_the_mean_size": 3.2, "mean_absolute_difference_in_changes_between_members_as_percent_of_their_mean_size": 28.5}, "PBEsol against r²SCAN+rVV10": {"on_each_member's_sign": {"agree": 4, "disagree": 0}, "on_each_pair's_order": {"agree": 4, "disagree": 0, "too_close_to_tell": 2}, "mean_difference": -1.32, "mean_absolute_difference_as_percent_of_the_mean_size": 4.4, "mean_absolute_difference_in_changes_between_members_as_percent_of_their_mean_size": 12.1}, "HSE06 against r²SCAN+rVV10": {"on_each_member's_sign": {"agree": 4, "disagree": 0}, "on_each_pair's_order": {"agree": 3, "disagree": 1, "too_close_to_tell": 2}, "mean_difference": 0.4, "mean_absolute_difference_as_percent_of_the_mean_size": 13.4, "mean_absolute_difference_in_changes_between_members_as_percent_of_their_mean_size": 205.1}}}, {"quantity": "the polarisation that reverses by the tetragonal structure, in μC/cm²", "methods_and_checks": ["DFT, from structures that the learned potential PET-MAD proposed. Each semilocal functional has its own relaxations, and any other method is a single point on those of r²SCAN+rVV10. A film is a bulk cell, strained from its own composition's stress-free polar phase. The nearest checks against measurements follow, for r²SCAN+rVV10. The polarisation by the tetragonal route, against spontaneous ones inferred from Y-doped HfO2 films: 12% off on 3 values (mark 20%). This met our marks. That polarisation, against √3 times the remanent one of (111) HfO2 films with Ce, Y or Zr: 2.1 times as large on 5 values (mark 20%); the changes are 46% off; 2 of 2 go the right way. This missed our marks. A remanent value counts only the part of a film that is polar and switches."], "members": [{"member": "-3%", "r²SCAN+rVV10": 55.4, "r²SCAN": 54.2, "PBEsol": 55.8, "LDA": 56.3}, {"member": "-2%", "r²SCAN+rVV10": 52.4, "r²SCAN": 50.9, "PBEsol": 52.9, "LDA": 53.7}, {"member": "-1%", "r²SCAN+rVV10": 48.6, "r²SCAN": 46.7, "PBEsol": 49.4, "LDA": 50.8}, {"member": "0%", "r²SCAN+rVV10": 45.0, "r²SCAN": 42.7, "PBEsol": 46.0, "LDA": 48.1}, {"member": "1%", "r²SCAN+rVV10": 41.1, "r²SCAN": 38.4, "PBEsol": 42.2, "LDA": 45.2}, {"member": "2%", "note": "Its own record lists a doubt. In r²SCAN, the reversed state of the route by the tetragonal structure relaxed to a structure nearer to the monoclinic phase.", "r²SCAN+rVV10": 36.6, "PBEsol": 38.0, "LDA": 41.8}, {"member": "3%", "note": "No value, as the polar phase distorted past our own limits for counting it as that phase, or changed its variant."}], "agreement": {"margin": 0.3, "all methods": {"on_each_member's_sign": {"agree": 6, "disagree": 0}, "on_each_pair's_order": {"agree": 15, "disagree": 0}}, "PBEsol against r²SCAN+rVV10": {"on_each_member's_sign": {"agree": 6, "disagree": 0}, "on_each_pair's_order": {"agree": 15, "disagree": 0}, "mean_difference": 0.867, "mean_absolute_difference_as_percent_of_the_mean_size": 1.9, "mean_absolute_difference_in_changes_between_members_as_percent_of_their_mean_size": 5.3}, "LDA against r²SCAN+rVV10": {"on_each_member's_sign": {"agree": 6, "disagree": 0}, "on_each_pair's_order": {"agree": 15, "disagree": 0}, "mean_difference": 2.8, "mean_absolute_difference_as_percent_of_the_mean_size": 6.0, "mean_absolute_difference_in_changes_between_members_as_percent_of_their_mean_size": 23.4}, "r²SCAN against r²SCAN+rVV10": {"on_each_member's_sign": {"agree": 5, "disagree": 0}, "on_each_pair's_order": {"agree": 10, "disagree": 0}, "mean_difference": -1.92, "mean_absolute_difference_as_percent_of_the_mean_size": 4.0, "mean_absolute_difference_in_changes_between_members_as_percent_of_their_mean_size": 10.6}}}, {"quantity": "the polarisation that reverses across the cation planes, in μC/cm²", "methods_and_checks": ["DFT, from structures that the learned potential PET-MAD proposed. Each semilocal functional has its own relaxations, and any other method is a single point on those of r²SCAN+rVV10. A film is a bulk cell, strained from its own composition's stress-free polar phase. The nearest checks against measurements follow, for r²SCAN+rVV10. The polarisation by the tetragonal route, against spontaneous ones inferred from Y-doped HfO2 films: 12% off on 3 values (mark 20%). This met our marks. That polarisation, against √3 times the remanent one of (111) HfO2 films with Ce, Y or Zr: 2.1 times as large on 5 values (mark 20%); the changes are 46% off; 2 of 2 go the right way. This missed our marks. A remanent value counts only the part of a film that is polar and switches."], "members": [{"member": "-3%", "r²SCAN+rVV10": 69.1, "r²SCAN": 69.6, "PBEsol": 68.9, "LDA": 70.8}, {"member": "-2%", "r²SCAN+rVV10": 69.7, "r²SCAN": 70.4, "PBEsol": 69.4, "LDA": 70.8}, {"member": "-1%", "r²SCAN+rVV10": 70.3, "r²SCAN": 71.3, "PBEsol": 69.7, "LDA": 70.5}, {"member": "0%", "r²SCAN+rVV10": 71.1, "r²SCAN": 72.5, "PBEsol": 70.4, "LDA": 70.4}, {"member": "1%", "r²SCAN+rVV10": 72.4, "r²SCAN": 74.3, "PBEsol": 71.5, "LDA": 70.7}, {"member": "2%", "r²SCAN+rVV10": 74.3, "r²SCAN": 76.8, "PBEsol": 73.4, "LDA": 71.7}, {"member": "3%", "note": "No value, as the polar phase distorted past our own limits for counting it as that phase, or changed its variant."}], "agreement": {"margin": 0.3, "all methods": {"on_each_member's_sign": {"agree": 6, "disagree": 0}, "on_each_pair's_order": {"agree": 5, "disagree": 2, "too_close_to_tell": 8}}, "r²SCAN against r²SCAN+rVV10": {"on_each_member's_sign": {"agree": 6, "disagree": 0}, "on_each_pair's_order": {"agree": 15, "disagree": 0}, "mean_difference": 1.33, "mean_absolute_difference_as_percent_of_the_mean_size": 1.9, "mean_absolute_difference_in_changes_between_members_as_percent_of_their_mean_size": 40.1}, "PBEsol against r²SCAN+rVV10": {"on_each_member's_sign": {"agree": 6, "disagree": 0}, "on_each_pair's_order": {"agree": 14, "disagree": 0, "too_close_to_tell": 1}, "mean_difference": -0.6, "mean_absolute_difference_as_percent_of_the_mean_size": 0.8, "mean_absolute_difference_in_changes_between_members_as_percent_of_their_mean_size": 15.5}, "LDA against r²SCAN+rVV10": {"on_each_member's_sign": {"agree": 6, "disagree": 0}, "on_each_pair's_order": {"agree": 5, "disagree": 2, "too_close_to_tell": 8}, "mean_difference": -0.333, "mean_absolute_difference_as_percent_of_the_mean_size": 1.9, "mean_absolute_difference_in_changes_between_members_as_percent_of_their_mean_size": 88.3}}}]}